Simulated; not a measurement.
{"formula": "ScTiCu4Ga2", "space_group": "P4/mmm", "property": "surface energy and work function", "of": {"face": "(1 0 1)", "terminations": ["ScTi, with Cu at 0.83 Å beneath it as cut", "Cu, with Cu at 0.08 Å and 2 Ga at 0.91 Å beneath it as cut"]}, "method": {"name": "r²SCAN on a slab", "program": "dft", "known_error": "In our r²SCAN tests, work functions were 0.2 eV too low on average and up to 0.7 (37 faces of 16 crystals), and five elements' mean surface energies within 21% of measurement; compounds' are untested."}, "notes": ["The surface stress is rough: in our test on one face of a metal, it went from 0.8 to 1.9 N/m with the mesh and the thickness.", "The cut breaks 15.8 Cu–Cu (2.88 to 3.02 Å), 12.6 Cu–Ga (2.58 to 2.66 Å), 12.6 Sc–Cu (2.66 Å), 12.6 Ti–Cu (2.58 Å), 9.5 Sc–Ga (3.02 Å) and 9.5 Ti–Ga (3.02 Å) bonds per nm², for the two new faces together.", "The slab's two sides differ, so its energy and stress are their means, and any pair of numbers is in the order of the terminations.", "The slab is bare and stoichiometric. A learned potential (PET-OMat) chose its cut and starting positions, from which r²SCAN relaxed it, with its middle held. A reconstruction may have been missed, and no other thickness was tried."], "structure": {"cell": {"a": 4.274, "c": 6.045}, "sites": [["Sc", "1a", 0, 0, 0], ["Ti", "1d", 0.5, 0.5, 0.5], ["Cu", "4i", 0, 0.5, 0.262], ["Ga", "1b", 0, 0, 0.5], ["Ga", "1c", 0.5, 0.5, 0]], "relaxed_in": "r²SCAN", "starting_structure": "a calculated one from the Open Quantum Materials Database", "slab": {"atoms": 24, "thickness_A": 10.5, "surface_cell": {"a": 4.27, "b": 7.4, "gamma": 90.0}}}, "values": {"mean_surface_energy_J_per_m2": 1.72, "work_function_eV": [2.87, 3.91], "mean_tensile_surface_stress_averaged_over_directions_N_per_m": 2.8, "outer_atoms_move_out_from_slab_middle_A": [{"Ti": -0.25, "Sc": 0.0}, {"Cu": -0.15}]}, "ground_state": {"method": "r²SCAN", "program": "dft", "energy_above_hull_meV_per_atom": 10, "magnetic_order": "none"}, "notes_on_the_results": {"notes": ["Another cut of this face gives 1.8 J/m², as the mean of its two sides."]}, "run_times": {"this_property": ["The learned potential PET-OMat, first guess at the structure, which DFT may not use (8 atoms): 11 s on 4 vCPUs (AMD EPYC).", "The learned potential PET-OMat, screening and relaxations of candidate slabs, 4 runs (at most 112 atoms): from 26 s (1 face) to 4.0 min (13 faces) on 16 vCPUs, summing to 6.0 min.", "r²SCAN relaxation in a fixed cell, 4 runs (24 atoms, cell with vacuum): from 40 s (81 k-points, 4 steps) to 1.7 min (45 k-points, 5 steps) on 16 vCPUs (Intel Xeon), summing to 5.0 min.", "r²SCAN single point, 4 runs (24 atoms, cell with vacuum): from 35 s (169 k-points) to 1.9 min (104 k-points) on 16 vCPUs (Intel Xeon), summing to 4.7 min.", "r²SCAN single point, 3 runs (8 atoms): from 29 s (1,859 k-points) to 82 s (1,976 k-points) on 4 vCPUs (Intel Xeon), summing to 2.7 min.", "Together these used 4.4 vCPU-hours.", "These runs were for 4 cuts of its faces together."]}}